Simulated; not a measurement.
{"formula": "LaNiSb", "space_group": "P6_3/mmc", "property": "Raman spectrum", "method": {"name": "harmonic modes at Γ, from force constants by perturbation theory in r²SCAN", "program": "The DFT code, with our own scripts for the modes and their symmetries", "known_error": "In our tests on 8 metals, half of 23 measured Raman lines were met within 2.1%, but three were 13 to 15% off."}, "notes": ["Only a few kinds of bond are examined in naming a mode's motion, so it may also stretch others.", "The lines' areas aren't calculated.", "The k-points can move a metal's low modes far: in our tests a denser mesh raised one by half in one metal, and made a large imaginary one real in another.", "The values leave out spin–orbit coupling."], "caution": "Some of these results are doubtful; see the notes after them.", "values": {"lines_allowed_by_symmetry": 2, "strongest_line_cm-1": null, "strongest_line_percent_of_area": null, "strongest_line_efficiency_1e-9_per_cm_per_sr": null, "total_efficiency_1e-9_per_cm_per_sr": null, "lines": [{"frequency_cm-1": 78, "symmetry": "E2g", "kinetic_energy_and_motion": "Sb 59%, Ni 41%"}, {"frequency_cm-1": 213, "symmetry": "E2g", "kinetic_energy_and_motion": "Ni 59%, Sb 41%; stretches Ni–Sb"}], "optical_modes_by_where_symmetry_allows_them": {"Raman": "2E2g", "infrared": "2A2u + 2E1u", "neither Raman nor infrared": "2B1g + B2u + E2u"}}, "structure": {"cell": {"a": 4.396, "c": 8.54}, "sites": [["La", "2a", 0, 0, 0], ["Ni", "2c", "1/3", "2/3", 0.25], ["Sb", "2d", "1/3", "2/3", 0.75]], "relaxed_in": "r²SCAN", "starting_structure": "a calculated one from the Materials Project"}, "ground_state": {"method": "r²SCAN", "program": "dft", "energy_above_hull_meV_per_atom": 55, "magnetic_order": "none"}, "notes_on_the_results": {"notes": ["In r²SCAN the crystal has no gap, so any laser would be in resonance.", "The lowest frequency is too near zero to tell whether the crystal would distort, since for such a vibration a real one under 20 cm⁻¹ can't be told from an imaginary one.", "An imaginary mode, A2u at 15i cm⁻¹, isn't Raman-active, and so isn't among the lines.", "Its harmonic spectrum, by frozen waves, has a mode of 14i cm⁻¹ at Γ, so the crystal may distort at 0 K, and all of this is for the undistorted structure."]}, "run_times": {"this_property": ["r²SCAN DFPT Γ-point phonons with their ground state (6 atoms, 726 k-points): 6.1 min on 16 vCPUs (Intel Xeon)."]}}